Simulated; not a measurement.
{"formula": "CrNiRh6", "space_group": "P4/mmm", "property": "relaxed structure and formation energy", "method": {"name": "r²SCAN", "program": "dft", "known_error": "On magnetic metals in our tests, it missed measured formation enthalpies by 0.08 eV per atom and volumes by 2% on average. Its competing phases and elements may have used any of our builds. Put on one zero, their energies agreed within 0.13 meV per atom in nine of ten, but about one magnetic run in fifty ended in another state."}, "notes": ["A learned potential took the relaxation's first steps, and DFT finished it. No distortion of lower symmetry was looked for, except any that an order of spins or orbitals brings, so the crystal may be unstable against one.", "The hull is built from a list of measured and predicted phases of these elements, in the same method. Most of those were relaxed by a learned potential and then loosely by DFT, which in a few left the potential's cell as it was.", "In our tests the cohesive energies of 22 transition metals missed by 0.4 eV per atom on average, and a compound carries its elements' errors in proportion.", "The states at the Fermi level are averaged over about 0.1 eV.", "A label such as Rh1 counts that element's sites, in the structure's order.", "The formation energy is relative to antiferromagnetic bcc Cr, ferromagnetic fcc Ni and fcc Rh.", "Our list of phases has no other structure of this formula, so none was compared.", "r²SCAN puts the magnetic metals Cr, Fe and Co too low in energy beside many of their compounds, so one that has been made can seem unstable, most of all where that element is among its competing phases. In our tests, the formation energies of CoSb, Co₂P, Zr₂Co, HfCo₂, FeGe, FeSi and Cr₃Si lay about 0.1 to 0.2 eV per atom above measured ones, but those of Pt's alloys with Cr or Fe (CrPt₃, FePt, FePt₃ and Fe₃Pt) lay about as far below.", "r²SCAN can give a metal moments that are too large, or that the real one lacks, and can choose the wrong order."], "structure": {"cell": {"a": 3.762, "c": 7.529}, "sites": [["Cr", "1a", 0, 0, 0], ["Ni", "1b", 0, 0, 0.5], ["Rh", "1c", 0.5, 0.5, 0], ["Rh", "1d", 0.5, 0.5, 0.5], ["Rh", "4i", 0, 0.5, 0.2511]], "relaxed_in": "r²SCAN", "before_relaxation": {"source": "a calculated one from the Alexandria database", "space_group": "P4/mmm", "cell": {"a": 3.79, "c": 7.599}, "sites": [["Cr", "1a", 0, 0, 0], ["Ni", "1b", 0, 0, 0.5], ["Rh", "1c", 0.5, 0.5, 0], ["Rh", "1d", 0.5, 0.5, 0.5], ["Rh", "4i", 0, 0.5, 0.2477]]}}, "values": {"formation_energy_eV_per_atom": -0.069, "energy_above_hull_meV_per_atom": 9, "cohesive_energy_eV_per_atom": 5.17, "band_gap_eV": 0.0, "states_at_fermi_level_per_eV_per_atom": 0.92, "unenhanced_sommerfeld_coefficient_mJ_per_K2_per_mol_of_atoms": 2.17, "density_g_per_cm3": 11.35, "volume_Å3_per_atom": 13.32, "magnetic_order": "ferrimagnetic", "kind_of_order_is_decided_in_this_method": true, "net_moment_μB_per_formula_unit": 0.2, "dimensions_of_bonding": 3, "is_polar": false, "nearest_neighbours_Å": {"Cr–Rh": 2.66, "Ni–Rh": 2.66, "Rh–Rh": 2.66}, "neighbours": {"Cr": "12 Rh (4 at 2.66 and 8 at 2.67 Å) [cuboctahedron]", "Ni": "12 Rh at 2.66 Å [cuboctahedron]", "Rh1": "4 Cr at 2.66 Å and 8 Rh at 2.67 Å [cuboctahedron]", "Rh2": "8 Rh at 2.66 Å and 4 Ni at 2.66 Å [cuboctahedron]", "Rh3": "2 Ni at 2.66 Å, 8 Rh (6 at 2.66 and 2 at 2.67 Å) and 2 Cr at 2.67 Å [cuboctahedron]"}, "shortest_distances_of_other_pairs_Å": {"Cr–Cr": 3.76, "Ni–Ni": 3.76, "Cr–Ni": 3.76}, "lowest_mixture_of_other_formulas": [{"formula": "CrRh3", "space_group": "Pm-3m", "share_of_atoms": 0.5, "formation_energy_eV_per_atom": -0.155, "structure_is_from": "the Materials Project"}, {"formula": "Rh", "share_of_atoms": 0.344}, {"formula": "Ni4Rh", "space_group": "I4/m", "share_of_atoms": 0.156, "formation_energy_eV_per_atom": -0.002, "structure_is_from": "Alexandria"}], "energy_above_that_mixture_meV_per_atom": 9}, "run_times": {"relaxation_and_ground_state": ["The learned potential PET-OMat, first guess at the structure, which DFT may not use (8 atoms): 10 s on 4 vCPUs (AMD EPYC).", "r²SCAN single point, 2 runs (8 atoms, spin-polarised): 89 s (100 k-points) and 3.8 min (432 k-points, light settings) on 4 vCPUs (AMD EPYC).", "r²SCAN relaxation (8 atoms, 384 k-points, spin-polarised, 5 steps): 12 s on 16 vCPUs (AMD EPYC).", "r²SCAN single point, 6 runs: from 11 s (8 atoms, 432 k-points, light settings) to 52 s (16 atoms, 216 k-points, spin-polarised, light settings) on 4 vCPUs, summing to 2.4 min.", "r²SCAN single point, 6 runs (spin-polarised): from 15 s (16 atoms, 243 k-points, light settings) to 35 s (32 atoms, 128 k-points, light settings) on 16 vCPUs (AMD EPYC), summing to 2.3 min.", "r²SCAN single point with band energies (8 atoms, 800 k-points, bands at 205 k-points, spin-polarised): 14 s on 16 vCPUs (AMD EPYC).", "Together these used 75 vCPU-minutes."]}}